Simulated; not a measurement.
{"formula": "NaInSn", "space_group": "P6_3mc", "property": "band gap", "method": {"name": "HSE06, without phonons or spin–orbit coupling, but for the values that name the coupling", "program": "dft", "known_error": "In our tests HSE06 closed several narrow gaps, of up to 0.3 eV, and an optical one of 0.75 eV. A zero can also be false where the real crystal has a lower symmetry."}, "structure": {"cell": {"a": 4.87, "c": 7.835}, "sites": [["Na", "2a", 0, 0, 0], ["In", "2b", "1/3", "2/3", 0.1933], ["Sn", "2b", "1/3", "2/3", 0.805]], "relaxed_in": "r²SCAN", "starting_structure": "a calculated one from the Alexandria database"}, "values": {"band_gap_eV": 0.0, "band_gap_with_spin_orbit_eV": 0.0}, "ground_state": {"method": "r²SCAN", "program": "dft", "energy_above_hull_meV_per_atom": 0, "band_gap_eV": 0.0, "band_gap_with_spin_orbit_eV": 0.0, "magnetic_order": "none"}, "notes_on_the_results": {"notes": ["The valence and conduction bands overlap, by at least 0.29 eV.", "When HSE06 is made self-consistent with spin–orbit coupling, any gap is still under 0.05 eV.", "The remaining notes are on the crystal's structure and ground state.", "Spin–orbit coupling takes the ground state's density of states at the Fermi level from 0.07 to 0.09 per eV per atom."]}, "run_times": {"this_property": ["HSE06 single point with band energies (6 atoms, 144 k-points, bands at 4 k-points): 20 s on 16 vCPUs (AMD EPYC).", "HSE06+SOC single point with band energies (6 atoms, 144 k-points, bands at 1 k-point): 4.3 min on 16 vCPUs (Intel Xeon).", "Together these used 75 vCPU-minutes."]}}